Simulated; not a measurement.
{"formula": "HfTiPd4", "space_group": "C2/m", "property": "orbital make-up of the electronic states", "method": {"name": "r²SCAN, with Löwdin's projections of the states", "program": "our DFT code", "known_error": "In our tests on 61 crystals, our DFT code and VASP agreed within 0.05 eV on a centre and 1 point on a share nine times in ten, but another choice of orbitals often changes a share by 10 to 60% of itself, and typically moves a centre by 0.1 eV, or by 0.3 for an early metal's d and 0.7 for a metal's p."}, "notes": ["Our DFT code projects the states on free atoms' orbitals, made orthogonal by Löwdin's method, and our own script averages over energy, so counts and shares are approximate.", "A shell's centre is the mean energy of the middle 80% of its filled states, over all its element's atoms, and its marks are the means around their 10% and 90% points. Its count includes its share of the bonds, so a formally empty shell has one too.", "Energies are from the Fermi level, and states are counted down to −12 eV, or −17 for Hf 5d and Ti 3d. A shell may have gaps between its marks, so its centre is a mean and needn't be a level. Weight in a distant band can pull a mark far out, and the centre too.", "Densities of states are of both spins, and are converged to about 5%, except beside narrow peaks and in dips. Those at the Fermi level are averaged over about 0.1 eV, so beside a steep edge they take in its tail.", "The rest of the states lies in shells that aren't named, such as most elements' outer s, or in no orbital, as between the atoms. Most metals' empty p shells aren't projected on, so their neighbours' counts and shares take in part of that weight.", "These states are calculated without spin–orbit coupling, which would split Hf 5d."], "values": {"filled_shells": {"Hf 5d": {"electrons_per_atom": 2.8, "centre_eV": -2.73, "lower_mark_eV": -4.9, "upper_mark_eV": -0.3}, "Ti 3d": {"electrons_per_atom": 2.7, "centre_eV": -2.11, "lower_mark_eV": -4.7, "upper_mark_eV": -0.2}, "Pd 4d": {"electrons_per_atom": 9.3, "centre_eV": -3.25, "lower_mark_eV": -4.8, "upper_mark_eV": -1.5}}, "states_at_the_fermi_level_per_eV_per_atom": 0.5, "mean_states_per_eV_per_atom_in_ranges_from_the_fermi_level": {"−1.5 to 0 eV": 0.75, "−0.3 to 0 eV": 0.58, "0 to 0.3 eV": 0.48, "0 to 1.5 eV": 0.59}, "shares_at_the_fermi_level_percent": {"Ti 3d": 32, "Hf 5d": 23, "Pd 4d": 18, "the rest": 28}, "states_at_the_fermi_level_per_eV_per_atom_of_its_element": {"Hf 5d": 0.68, "Ti 3d": 0.96, "Pd 4d": 0.13}}, "structure": {"cell": {"a": 9.236, "b": 3.463, "c": 6.391, "beta": 110.06}, "sites": [["Hf", "2a", 0, 0, 0], ["Ti", "2c", 0, 0, 0.5], ["Pd", "4i", 0.3375, 0, 0.1796], ["Pd", "4i", 0.3432, 0, 0.6606]], "relaxed_in": "r²SCAN", "starting_structure": "a calculated one from the Alexandria database"}, "ground_state": {"method": "r²SCAN", "program": "our DFT code", "energy_above_hull_meV_per_atom": 44, "magnetic_order": "none"}, "notes_on_the_results": {"notes": ["Within 1.5 eV of the Fermi level the density of states, per eV and atom and averaged over about 0.1 eV, is highest (1.39) at the lower end of that range. Within 1.5 eV of the Fermi level it is lowest (0.40) at +0.50 eV."]}, "run_times": {"this_property": ["Our DFT code, r²SCAN single point with density of states (6 atoms, 726 k-points, 4,400-point k-mesh for the density of states): 37 s on 16 vCPUs (AMD EPYC)."]}}